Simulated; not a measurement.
{"formula": "BN", "crystal": "cubic BN", "space_group": "F-43m", "property": "how much a point defect lowers the lattice thermal conductivity", "of": {"defect": "Ge on B's site", "site": "4a (0, 0, 0)", "charge": 1, "unpaired_electrons": 0, "guest's_distance_from_that_site_in_r²SCAN_Å": 0.0, "masses_amu": {"Ge": 72.6, "B": 10.8}, "1e20_per_cm3_as_percent_of_the_atoms": 0.059}, "series": ["Defects on B's site in cubic BN, at a charge of +1, as scatterers of heat", "Ge on B's site in cubic BN, at each charge, as a scatterer of heat", "Ge on B's site in different crystals, at a charge of +1, as a scatterer of heat"], "method": {"programs": "VASP 6.6.1 for the forces, phono3py 4.13 for three-phonon scattering and the Boltzmann equation, FourPhonon 1.3 for four-phonon scattering, and our own scripts for the sum over the three lowest branches, isotope scattering (by Tamura's formula), relaxations, force constants and T-matrix", "steps": ["The defect's spin and starting structure were taken from a separate search of ours in VASP, among several structures.", "It was relaxed in r²SCAN in supercells of 64 and 216 sites, and from r²SCAN's structure in HSE06 and in PBEsol in 64, each at that method's own lattice constants, in a uniform background charge. Since one k-point can distort a defect in the small supercell, r²SCAN relaxed it there with 4 symmetric ones, and the force that one alone then leaves was taken out of the other two methods' relaxations. Its distances and stretching constants are given for the large supercell in r²SCAN, and for the small one in the other two.", "In each of those, force constants were calculated for the guest and its first neighbours, and for any far-moved or spin-bearing atoms and their neighbours, by moves of ±0.02 Å, with symmetry used for equivalent atoms. In r²SCAN's small supercell that was done for the nearest 17 atoms, out to about the second neighbours, and every method takes the outer ones' part from there. HSE06 and PBEsol take the change from the small supercell to the large one from r²SCAN. Further out, to about 7 Å, the change in the force constants comes from the defect's strain and the pure crystal's third-order constants.", "Each phonon's rate of scattering is the T-matrix's, which holds to all orders for one defect in an endless crystal (after Mingo and others, 2010). It's averaged over the defect's orientations, multiplied by the concentration, and added to the phonon's other rates. A rate that is given for a frequency is a weighted mean over the phonons within about 12% of it, each scaled to it as the fourth power (or within about 20% and as the square, for the pure crystal's). So near a sharp resonance it can be far from the rate at that very frequency. Mass and bonds interfere, so their separate parts don't add up to the whole. A resonance here is a frequency at which one scattering channel's phase shift rises through an odd multiple of π/2, where that channel scatters as strongly as it can. It may be sharp or very broad, and is counted only if the shift goes on by at least 0.1π before it falls back. The shifts are found with the crystal's spectrum smoothed over about 0.2% of its highest frequency, so a resonance that needs a sharper feature of that spectrum, such as a flat band's edge, isn't counted. In 200 tests on coarser grids of frequencies and wavevectors, 96% gave the same result within 3%. In the others the lowest resonance moved by up to 60%, or was found on only one grid.", "The pure crystal was relaxed in each method, at 0 K and with no thermal expansion. HSE06's was relaxed in r²SCAN with the hybrid's change in the forces and stress added, as found in a supercell of 64 atoms.", "Its harmonic force constants come from moving each atom by ±0.02 Å, in r²SCAN in a supercell of 216 atoms. HSE06's and PBEsol's are those, plus the method's own difference from r²SCAN in 64 atoms. Each supercell has one k-point, away from Γ, and a cutoff of 420 eV. The dipoles' long-range part has VASP's Born charges in PBEsol, and the electronic permittivity in r²SCAN from our DFT code. It's multiplied by 0.97 in HSE06 and 0.83 in PBEsol, as fitted to their distant force constants.", "Its third- and fourth-order constants were fitted to the forces in small, randomly shaken supercells, in r²SCAN and in PBEsol. HSE06 has no fit of its own. It takes r²SCAN's, with the third order multiplied by 1.06, the ratio of the two methods' cubic forces in one shaken supercell.", "The conductivity is the lattice's alone, with three-phonon, four-phonon and natural isotope scattering, and is a mean over directions unless one is named. Relaxation times were summed over a mesh of 29,791 wavevectors, except in the three lowest branches, which our own script summed over 6,000 distinct ones that crowd towards Γ. There the three- and four-phonon rates are interpolated, with the three-phonon ones near Γ calculated on meshes two and four times as fine. For longer waves than were calculated, both are taken to fall as the square of the frequency. What the full solution of the Boltzmann equation adds to the relaxation times' result was taken from a mesh of 9,261 wavevectors, and the tunnelling between branches was added."], "known_error": "This method missed our pass mark against measurements at 300 K. For 11 impurities that give few free carriers, r²SCAN's added thermal resistivity is typically off by a factor of 1.6, either way, where the mark was 1.5. The worst three are off by 2.5 to 3, and the conductivity itself typically by 22%. Of 21 pairs of their samples that differ clearly, 15 are in the right order. A twelfth impurity gave no result. It's much worse for dopants that give free carriers. For five in Si, 3C-SiC and GaN, the measured added resistivity is typically four times r²SCAN's, and can be far more, probably because the carriers' own scattering is left out. So these values aren't those of a crystal with that many free carriers. The change in the force constants is cut off beyond the nearest atoms, in every method alike. Against r²SCAN's own forces for a frozen sound wave, on ten dopants, that put the bonds' part of the scattering off by about 10% in the middle of the acoustic band, and by a typical factor of 1.5 (2.7 at worst) at the lowest frequencies tested, either way. Against published calculations of 12 defects, r²SCAN's added resistivity is within 40% for nine. For three shallow dopants it's about two to four times smaller than theirs, which we haven't explained."}, "results": {"r²SCAN": {"mean_conductivity_at_300_K_without_free_carriers_W_per_m_K": {"pure": 788, "1e17 per cm³": 784, "1e18 per cm³": 755, "1e19 per cm³": 619, "1e20 per cm³": 330, "1e21 per cm³": 103}, "defects_per_cm3_that_lower_it_by": {"a tenth": 3e+18, "half": 6.3e+19}, "with_1e20_defects_per_cm3": {"fall_at_300_K_percent": 58, "added_thermal_resistivity_at_300_K_m_K_per_kW": 1.8, "conductivity_at_300_K_with_part_of_the_scattering_W_per_m_K": {"the change of mass alone": 338, "the change of the bonds alone": 571}, "other_conductivities_W_per_m_K": {"at 200 K": {"pure": 1530, "with_defects": 469}, "at 400 K": {"pure": 588, "with_defects": 299}, "at 600 K": {"pure": 414, "with_defects": 256}, "with boundaries that limit free paths to 20 nm, at 300 K": {"pure": 67.5, "with_defects": 56.6}, "with boundaries that limit free paths to 100 nm, at 300 K": {"pure": 216, "with_defects": 136}, "with boundaries that limit free paths to 1000 nm, at 300 K": {"pure": 535, "with_defects": 229}}, "below_which_half_of_the_heat_is_carried_by_relaxation_times_at_300_K": {"frequency_THz": {"pure": 11}, "free_path_nm": {"pure": 270}}, "mean_scattering_rates_of_phonons_at_300_K_per_ns": {"3 THz": {"by_the_defects": 0.77, "by_their_mass_alone": 0.69, "by_their_bonds_alone": 0.031, "in_the_pure_crystal": 5.4}, "4 THz": {"by_the_defects": 3.3, "by_their_mass_alone": 2.8, "by_their_bonds_alone": 0.1, "in_the_pure_crystal": 9.0}, "6 THz": {"by_the_defects": 54, "by_their_mass_alone": 35, "by_their_bonds_alone": 0.63, "in_the_pure_crystal": 19}, "8 THz": {"by_the_defects": 600, "by_their_mass_alone": 450, "by_their_bonds_alone": 2.5, "in_the_pure_crystal": 27}, "12 THz": {"by_the_defects": 92, "by_their_mass_alone": 100, "by_their_bonds_alone": 25, "in_the_pure_crystal": 39}, "16 THz": {"by_the_defects": 87, "by_their_mass_alone": 64, "by_their_bonds_alone": 78, "in_the_pure_crystal": 69}}}, "lowest_resonance": {"frequency_THz": 7.9}, "the_guest's_neighbours": [{"to": "4 N", "distance_Å": 1.77, "stretching_constant_eV_per_Å2": 26.6}], "B's_neighbours_in_the_pure_crystal": [{"to": "4 N", "distance_Å": 1.56, "stretching_constant_eV_per_Å2": 9.3}], "principal_stiffnesses_against_moving_that_atom_alone_eV_per_Å2": {"Ge": [48.7, 48.7, 48.7], "B in the pure crystal": [33.1, 33.1, 33.1]}}, "HSE06": {"mean_conductivity_at_300_K_without_free_carriers_W_per_m_K": {"pure": 879, "1e17 per cm³": 874, "1e18 per cm³": 837, "1e19 per cm³": 678, "1e20 per cm³": 357, "1e21 per cm³": 113}, "defects_per_cm3_that_lower_it_by": {"a tenth": 2.7e+18, "half": 5.8e+19}, "with_1e20_defects_per_cm3": {"fall_at_300_K_percent": 59, "added_thermal_resistivity_at_300_K_m_K_per_kW": 1.7, "conductivity_at_300_K_with_part_of_the_scattering_W_per_m_K": {"the change of mass alone": 363, "the change of the bonds alone": 631}, "other_conductivities_W_per_m_K": {"at 200 K": {"pure": 1720, "with_defects": 513}, "at 400 K": {"pure": 651, "with_defects": 322}, "at 600 K": {"pure": 460, "with_defects": 279}, "with boundaries that limit free paths to 20 nm, at 300 K": {"pure": 69.4, "with_defects": 58.3}, "with boundaries that limit free paths to 100 nm, at 300 K": {"pure": 226, "with_defects": 142}, "with boundaries that limit free paths to 1000 nm, at 300 K": {"pure": 579, "with_defects": 242}}, "below_which_half_of_the_heat_is_carried_by_relaxation_times_at_300_K": {"frequency_THz": {"pure": 11}, "free_path_nm": {"pure": 310}}, "mean_scattering_rates_of_phonons_at_300_K_per_ns": {"3 THz": {"by_the_defects": 0.73, "by_their_mass_alone": 0.66, "by_their_bonds_alone": 0.031, "in_the_pure_crystal": 4.7}, "4 THz": {"by_the_defects": 3.1, "by_their_mass_alone": 2.6, "by_their_bonds_alone": 0.1, "in_the_pure_crystal": 8.4}, "6 THz": {"by_the_defects": 51, "by_their_mass_alone": 31, "by_their_bonds_alone": 0.62, "in_the_pure_crystal": 16}, "8 THz": {"by_the_defects": 600, "by_their_mass_alone": 410, "by_their_bonds_alone": 2.5, "in_the_pure_crystal": 23}, "12 THz": {"by_the_defects": 92, "by_their_mass_alone": 110, "by_their_bonds_alone": 25, "in_the_pure_crystal": 35}, "16 THz": {"by_the_defects": 87, "by_their_mass_alone": 65, "by_their_bonds_alone": 80, "in_the_pure_crystal": 65}}}, "lowest_resonance": {"frequency_THz": 7.9}, "the_guest's_neighbours": [{"to": "4 N", "distance_Å": 1.76, "stretching_constant_eV_per_Å2": 28.0}], "B's_neighbours_in_the_pure_crystal": [{"to": "4 N", "distance_Å": 1.56, "stretching_constant_eV_per_Å2": 10.5}], "principal_stiffnesses_against_moving_that_atom_alone_eV_per_Å2": {"Ge": [49.7, 49.7, 49.7], "B in the pure crystal": [34.8, 34.8, 34.8]}}, "PBEsol": {"mean_conductivity_at_300_K_without_free_carriers_W_per_m_K": {"pure": 844, "1e17 per cm³": 839, "1e18 per cm³": 805, "1e19 per cm³": 655, "1e20 per cm³": 347, "1e21 per cm³": 109}, "defects_per_cm3_that_lower_it_by": {"a tenth": 2.7e+18, "half": 6e+19}, "with_1e20_defects_per_cm3": {"fall_at_300_K_percent": 59, "added_thermal_resistivity_at_300_K_m_K_per_kW": 1.7, "conductivity_at_300_K_with_part_of_the_scattering_W_per_m_K": {"the change of mass alone": 351, "the change of the bonds alone": 598}, "other_conductivities_W_per_m_K": {"at 200 K": {"pure": 1640, "with_defects": 494}, "at 400 K": {"pure": 626, "with_defects": 312}, "at 600 K": {"pure": 436, "with_defects": 266}, "with boundaries that limit free paths to 20 nm, at 300 K": {"pure": 69.5, "with_defects": 58.4}, "with boundaries that limit free paths to 100 nm, at 300 K": {"pure": 225, "with_defects": 142}, "with boundaries that limit free paths to 1000 nm, at 300 K": {"pure": 566, "with_defects": 239}}, "below_which_half_of_the_heat_is_carried_by_relaxation_times_at_300_K": {"frequency_THz": {"pure": 11}, "free_path_nm": {"pure": 290}}, "mean_scattering_rates_of_phonons_at_300_K_per_ns": {"3 THz": {"by_the_defects": 0.83, "by_their_mass_alone": 0.73, "by_their_bonds_alone": 0.034, "in_the_pure_crystal": 5.2}, "4 THz": {"by_the_defects": 3.6, "by_their_mass_alone": 3.0, "by_their_bonds_alone": 0.12, "in_the_pure_crystal": 9.2}, "6 THz": {"by_the_defects": 71, "by_their_mass_alone": 39, "by_their_bonds_alone": 0.72, "in_the_pure_crystal": 17}, "8 THz": {"by_the_defects": 550, "by_their_mass_alone": 460, "by_their_bonds_alone": 3.0, "in_the_pure_crystal": 23}, "12 THz": {"by_the_defects": 83, "by_their_mass_alone": 98, "by_their_bonds_alone": 34, "in_the_pure_crystal": 37}, "16 THz": {"by_the_defects": 87, "by_their_mass_alone": 66, "by_their_bonds_alone": 77, "in_the_pure_crystal": 69}}}, "lowest_resonance": {"frequency_THz": 7.6}, "the_guest's_neighbours": [{"to": "4 N", "distance_Å": 1.77, "stretching_constant_eV_per_Å2": 26.5}], "B's_neighbours_in_the_pure_crystal": [{"to": "4 N", "distance_Å": 1.56, "stretching_constant_eV_per_Å2": 10.0}], "principal_stiffnesses_against_moving_that_atom_alone_eV_per_Å2": {"Ge": [46.7, 46.7, 46.7], "B in the pure crystal": [33.0, 33.0, 33.0]}}}, "agreement": "At 300 K, 1e20 of these defects per cm³ lower the mean conductivity by 58% in r²SCAN, 59% in HSE06 and 59% in PBEsol. So the methods agree closely on the added resistivity, whose largest value is 1.06 times the smallest. Beside that of the B that it replaces, the guest's mean stiffness is 47% higher in r²SCAN, 43% higher in HSE06 and 41% higher in PBEsol. In every method the change of mass alone scatters more than that of the bonds. The lowest resonance is at 7.9 THz in r²SCAN, 7.9 THz in HSE06 and 7.6 THz in PBEsol.", "structure": {"host": {"cell_in_Å": {"r²SCAN": {"a": 3.613}, "HSE06": {"a": 3.597}, "PBEsol": {"a": 3.607}}, "sites_in_r²SCAN": [["B", "4a", 0.0, 0.0, 0.0], ["N", "4c", 0.25, 0.25, 0.25]], "starting_structure": "a measured one from the Crystallography Open Database"}, "the_guest's_place_in_r²SCAN_as_fractions_of_the_cell": [0.0, 0.0, 0.0], "nearby_atoms_in_r²SCAN_in_Å_from_the_guest_with_x_along_a_and_y_in_the_plane_of_a_and_b": [["Ge", 0.0, 0.0, 0.0], ["N", 1.02, 1.02, 1.02], ["N", -1.02, -1.02, 1.02], ["N", -1.02, 1.02, -1.02], ["N", 1.02, -1.02, -1.02], ["B", 1.86, 1.86, 0.01], ["B", -1.86, -1.86, 0.01], ["B", -1.86, 0.01, -1.86], ["B", -0.01, 1.86, -1.86], ["B", 1.86, 0.01, 1.86], ["B", -0.01, -1.86, 1.86], ["B", 1.86, -1.86, -0.01], ["B", 0.01, -1.86, -1.86], ["B", 1.86, -0.01, -1.86], ["B", -1.86, 1.86, -0.01], ["B", -1.86, -0.01, 1.86], ["B", 0.01, 1.86, 1.86]]}, "notes": {"on all the methods": ["These values are for this defect alone, spread at random, with no clusters or precipitates. The higher concentrations may be far more than the crystal can dissolve.", "A charged defect comes with free carriers or with other defects that balance its charge, and their own scattering is left out, as is any heat that carriers conduct. For a shallow dopant, the free carriers can scatter more than the dopant does.", "The charge's pull on the ions is included only within the supercell. In 16 tests in r²SCAN, carrying it on to 11 Å by Coulomb's law typically raised the added resistivity by about 10% (from −4 to +21%), so it's probably a little low here, unless other charges screen that pull. The rates at the lowest frequencies typically rose by half, and at most nearly threefold, while some others fell. In 56 more tests it moved the lowest resonance by over 10% in about a tenth, and at most by a factor of two.", "Spin–orbit coupling is left out.", "In r²SCAN, the added resistivity at 1e20 per cm³ changes by 1.7% without the finest mesh of wavevectors, by relaxation times, and by under 0.1% if the second neighbours' own force constants come from the strain alone.", "In the small supercell, one k-point leaves a force of up to 0.11 eV/Å in r²SCAN on the structure that was relaxed with several. So the defect feels its periodic images strongly there, and the other methods' differences from r²SCAN are less sure.", "The pure crystal's own force constants and scattering rates were calculated once beforehand, in 86 core-hours, which the runs below leave out.", "VASP prints its BRMIX warning once in a charged cell's first, rough run, since that starts from neutral atoms' density. That one is harmless."]}, "run_times": ["r²SCAN relaxation in VASP (64 atoms): 125 s on 32 vCPUs (Intel Xeon).", "r²SCAN relaxation in VASP, 2 runs (64 to 216 atoms): 30 to 762 s each on 16 vCPUs (AMD EPYC).", "r²SCAN force constants in VASP, 2 runs (64 to 216 atoms): 335 to 1,743 s each on 16 vCPUs (AMD EPYC, Intel Xeon).", "the change in the force constants, and the supercell's stability, 4 runs: 1 to 3 s each on 4 vCPUs (AMD EPYC, Intel Xeon).", "the T-matrix, and the Boltzmann equation in phono3py, 3 runs: 345 to 370 s each on 16 vCPUs (AMD EPYC, Intel Xeon).", "the scattering's phase shifts, for any resonances, 3 runs: 81 to 86 s each on 16 vCPUs (AMD EPYC, Intel Xeon).", "HSE06 relaxation in VASP (64 atoms): 112 s on 16 vCPUs (AMD EPYC).", "HSE06 force constants in VASP (64 atoms): 515 s on 16 vCPUs (AMD EPYC).", "PBEsol relaxation in VASP (64 atoms): 39 s on 16 vCPUs (AMD EPYC).", "PBEsol force constants in VASP (64 atoms): 144 s on 16 vCPUs (AMD EPYC)."]}